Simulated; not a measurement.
{"formula": "K2CoTiS4", "space_group": "Fddd", "property": "band gap", "method": {"name": "HSE06, without phonons or spin–orbit coupling", "program": "dft", "known_error": "In our tests on 44 magnetic insulators of 3d metals, HSE06 missed the measured gap, mostly an edge of absorption, by 0.7 eV on average, and was usually too wide."}, "notes": ["Whether the gap is direct is judged in the zone of the magnetic cell, which is twice as large as the crystal's primitive cell and folds its bands.", "HSE06 can open a false gap in a magnetic chalcogenide, pnictide or intermetallic compound of V, Cr, Fe, Co or Ni that is really a metal, or make a real gap far too wide: in one of our tests three times the measured one.", "Excitations within a partly filled d shell can absorb light far below this gap.", "The remaining notes are on the crystal's structure and ground state.", "r²SCAN+rVV10 can choose the wrong magnetic order, or give one to a crystal that really has none."], "structure": {"origin_choice": 2, "cell": {"a": 5.558, "b": 12.815, "c": 22.848}, "sites": [["K", "16g", 0.125, 0.125, 0.4469], ["Co", "8a", 0.125, 0.125, 0.125], ["Ti", "8b", 0.125, 0.125, 0.625], ["S", "32h", 0.1278, 0.2746, 0.3206]], "relaxed_in": "r²SCAN+rVV10", "starting_structure": "a calculated one from the Alexandria database"}, "values": {"band_gap_eV": 2.73, "gap_type": "direct", "least_direct_gap_eV": 2.73}, "ground_state": {"method": "r²SCAN+rVV10", "program": "dft", "energy_above_hull_meV_per_atom": 13, "band_gap_eV": 1.21, "magnetic_order": "antiferromagnetic"}, "run_times": {"this_property": ["HSE06 single point with band energies (32 atoms, 10 k-points, bands at 6 k-points, spin-polarised): 82 s on 32 vCPUs (Intel Xeon)."]}}